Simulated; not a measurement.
{"formula": "Y3Si2", "space_group": "P4/mbm", "property": "electron–phonon coupling and superconductivity", "method": {"name": "An attempt at harmonic phonons and their coupling to the electrons by linear response in r²SCAN, without spin–orbit coupling, and then at the isotropic Eliashberg equations, with an assumed μ* of 0.13, the conventional value (arXiv:cond-mat/9604124), which we take at the phonons' root mean square energy", "program": "dft", "known_error": "In our tests on 39 superconductors it gave 0.3 to 5.5 times the measured transition temperature, and typically 1.3 times, on 20 its λ was typically 1.5 times the value inferred from experiment, and a few metals that hardly superconduct, or don't, got transitions of up to 12 K."}, "notes": ["The DFT code relaxed the crystal again in r²SCAN, where its volume is the same. Linear response gave its harmonic phonons and their coupling to the electrons, on a mesh that stands for a supercell 14 Å wide. The electrons' smearing of 0.4 eV, with which the phonons were calculated, can hide a weak charge-density wave. For the sums over the Fermi surface, the phonons and their coupling were interpolated onto a much denser mesh.", "Spin fluctuations are left out, and if they are strong here they would lower the transition, or remove it."], "caution": "Some of these results are doubtful; see the notes after them.", "values": {"electron_phonon_coupling_lambda": null, "superconducting_temperature_K": null}, "structure": {"cell": {"a": 7.503, "c": 4.238}, "sites": [["Y", "2a", 0, 0, 0], ["Y", "4h", 0.1752, 0.6752, 0.5], ["Si", "4g", 0.3836, 0.8836, 0]], "relaxed_in": "r²SCAN", "starting_structure": "a calculated one from the Alexandria database"}, "ground_state": {"method": "r²SCAN", "program": "dft", "energy_above_hull_meV_per_atom": 29, "magnetic_order": "ferromagnetic", "kind_of_order_is_decided_in_this_method": false}, "notes_on_the_results": {"notes": ["No value is given. The ground state has moments, which a run in PBEsol didn't keep, and this calculation is of the crystal without them.", "The run's numbers follow all the same. They may be far off.", "Coupling: λ = 0.61, with 0.91 states per eV per atom at r²SCAN's Fermi level. The density of states is averaged over much less than 0.1 eV, and a mean over that range differs from it. The phonons that couple have a logarithmic mean of 17.5 meV and a root mean square of 22.5 meV, so λ⟨ω²⟩ = 310 meV². That product goes inversely as the mass of the atoms that move, so it weighs light atoms most, and compares the strength of scattering only between crystals of like masses. The highest phonon is 41.1 meV.", "Phonons under 16.2 meV give half of λ. By wavevector, the 42% of the zone that couples most strongly gives half. The three lowest of the 30 branches give 19%. By the atoms that move, Y gives 0.41 and Si gives 0.20.", "Transition: the isotropic Eliashberg equations give 3.1 K with an assumed repulsion of μ* = 0.13 at the phonons' root mean square energy, 4.5 K with 0.10 and 2.0 K with 0.16. McMillan's formula gives 3.5 K, and Allen and Dynes's 3.6 K.", "The anisotropic equations, which let the gap vary over the Fermi surface as it can in a clean crystal, and follow the density of states away from the Fermi level, give 4.0 K. At a quarter of that temperature, the middle 90% of the states at the Fermi level have gaps of 0.27 to 0.70 meV, a spread of 76% of their mean.", "The coupling makes the electrons 1 + λ = 1.61 times as heavy, and with that their heat capacity over the temperature is γ = 17.21 mJ/(mol K²) per formula unit. The bands alone give a plasma energy of E = 2.7 eV and a Fermi speed of v = 0.27 × 10⁶ m/s, in the mean over directions. Without defects, the London penetration depth is then ħc√(1 + λ)/E = 91 nm. Mitrović's fit gives a superconducting gap of Δ = 0.475 meV for the isotropic transition, and so a coherence length of ħv/(πΔ(1 + λ)) = 75.2 nm.", "With an eighth of the points on the mesh for the Fermi surface, λ comes out within 1%, and the transition within 0.1 K. The full mesh's density of states is within 3% of the converged one. The phonons' own mesh wasn't refined. At q = (0.5, 0, 0) and q = (0.5, 0, 0.5) in the reciprocal axes of the cell that is given, where a distortion would double the primitive cell, the phonons are merely interpolated, so an instability there could be missed.", "The remaining notes are on the crystal's structure and ground state.", "The magnetic order is undecided, since a rougher run with opposed spins, which are slight within the atomic spheres, ended near or below parallel spins and wasn't followed up. DFT often gives a metal weak moments that the real one lacks, so this one's may not be real."]}, "run_times": {"this_property": ["r²SCAN single point, 2 runs (10 atoms): 9 s (54 k-points) and 21 s (384 k-points) on 4 vCPUs (Intel Xeon).", "r²SCAN relaxation (10 atoms, 160 k-points, 4 steps): 8 s on 16 vCPUs (Intel Xeon).", "r²SCAN DFPT electron–phonon coupling with its ground state, Boltzmann resistivity and Eliashberg equations (10 atoms, 64 k-points, 8-point q-mesh, 1,728-point fine k- and q-mesh): 51 min on 32 vCPUs (Intel Xeon).", "Together these used 27 vCPU-hours."]}}